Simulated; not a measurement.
{"formula": "Ba2Pd4AgSn3", "space_group": "P-4m2", "property": "orbital make-up of the electronic states", "method": {"name": "r²SCAN, with Löwdin's projections of the states", "program": "our DFT code", "known_error": "In our tests on 61 crystals, our DFT code and VASP agreed within 0.05 eV on a centre and 1 point on a share nine times in ten, but another choice of orbitals often changes a share by 10 to 60% of itself, and typically moves a centre by 0.1 eV, or by 0.3 for an early metal's d and 0.7 for a metal's p."}, "notes": ["Our DFT code projects the states on free atoms' orbitals, made orthogonal by Löwdin's method, and our own script averages over energy, so counts and shares are approximate.", "A shell's centre is the mean energy of the middle 80% of its filled states, over all its element's atoms, and its marks are the means around their 10% and 90% points. Its count includes its share of the bonds, so a formally empty shell has one too.", "Energies are from the Fermi level, and states are counted down to −12 eV, or −17 for Ba 5p, Sn 5s and Sn 5p. A shell may have gaps between its marks, so its centre is a mean and needn't be a level. Weight in a distant band can pull a mark far out, and the centre too.", "Densities of states are of both spins, and are converged to about 5%, except beside narrow peaks and in dips. Those at the Fermi level are averaged over about 0.1 eV, so beside a steep edge they take in its tail.", "The rest of the states lies in shells that aren't named, such as most elements' outer s, or in no orbital, as between the atoms. Most metals' empty p shells aren't projected on, so their neighbours' counts and shares take in part of that weight.", "The empty d shell of Ba is projected on for the shares, and not for the counts.", "The d shell of Ba is wide enough to take in part of the neighbours' states, so its weight at the Fermi level can be too high.", "These states are calculated without spin–orbit coupling, which would split Ba 5p and Sn 5p."], "structure": {"cell": {"a": 4.751, "c": 10.707}, "sites": [["Ba", "2g", 0, 0.5, 0.2519], ["Pd", "1a", 0, 0, 0], ["Pd", "1b", 0.5, 0.5, 0], ["Pd", "2g", 0, 0.5, 0.6313], ["Ag", "1c", 0.5, 0.5, 0.5], ["Sn", "1d", 0, 0, 0.5], ["Sn", "2g", 0, 0.5, 0.8836]], "relaxed_in": "r²SCAN", "starting_structure": "a calculated one from the Alexandria database"}, "values": {"filled_shells": {"Ba 5p": {"electrons_per_atom": 6.0, "centre_eV": -13.5, "lower_mark_eV": -13.6, "upper_mark_eV": -12.9}, "Pd 4d": {"electrons_per_atom": 9.4, "centre_eV": -2.94, "lower_mark_eV": -4.2, "upper_mark_eV": -1.8}, "Ag 4d": {"electrons_per_atom": 9.9, "centre_eV": -4.58, "lower_mark_eV": -4.9, "upper_mark_eV": -2.8}, "Sn 5s": {"electrons_per_atom": 1.6, "centre_eV": -7.39, "lower_mark_eV": -8.4, "upper_mark_eV": -2.2}, "Sn 5p": {"electrons_per_atom": 3.0, "centre_eV": -2.52, "lower_mark_eV": -4.7, "upper_mark_eV": -0.3}}, "states_at_the_fermi_level_per_eV_per_atom": 0.54, "mean_states_per_eV_per_atom_in_ranges_from_the_fermi_level": {"−1.5 to 0 eV": 0.5, "−0.3 to 0 eV": 0.55, "0 to 0.3 eV": 0.54, "0 to 1.5 eV": 0.44}, "shares_at_the_fermi_level_percent": {"Sn 5p": 45, "Ba 5d": 21, "Pd 4d": 19, "Sn 5s": 3, "Ag 4d": 1, "the rest": 11}, "states_at_the_fermi_level_per_eV_per_atom_of_its_element": {"Ba 5d": 0.56, "Pd 4d": 0.26, "Ag 4d": 0.055, "Sn 5s": 0.05, "Sn 5p": 0.8}}, "ground_state": {"method": "r²SCAN", "program": "our DFT code", "energy_above_hull_meV_per_atom": 21, "magnetic_order": "none"}, "notes_on_the_results": {"notes": ["Within 1.5 eV of the Fermi level the density of states, per eV and atom and averaged over about 0.1 eV, is highest (0.60) at −1.30 eV. Within 1.5 eV of the Fermi level it is lowest (0.32) at +1.05 eV."]}, "run_times": {"this_property": ["Our DFT code, r²SCAN single point with density of states, 2 runs (10 atoms, 256 k-points, 1,176-point k-mesh for the density of states): 45 to 51 s each on 16 vCPUs (AMD EPYC).", "Of these, the runs added for the analysis of the shells (methods run: r²SCAN) used 12 vCPU-minutes.", "Of these, the runs added for the analysis of the Fermi level (methods run: r²SCAN) used 14 vCPU-minutes.", "A calculation may also rest on runs that weren't added for it."]}}